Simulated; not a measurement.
{"formula": "AgTi2Te4", "space_group": "P2/m", "property": "plasma frequency and Fermi velocity", "method": {"name": "r²SCAN+rVV10", "program": "The DFT code and BoltzTraP2 26.3.1", "known_error": "In our tests on 28 metals, its plasma frequencies missed the measured ones by 13% in the median and were mostly too high, most of all in the magnets Fe and FeSn, at 1.7 and 2.6 times the measured."}, "notes": ["BoltzTraP2 interpolated the bands from 414 irreducible k-points. The sums over the Fermi surface are at 300 K, without spin–orbit coupling. The plasma frequency is Drude's, unscreened. All electrons are taken to have one mean free path λ, which isn't calculated. Correlations that make electrons heavier are left out.", "These are the figures of the magnetic order that is given, and can change much with that order.", "The remaining notes are on the crystal's structure and ground state.", "r²SCAN+rVV10 can give a metal moments that are too large, or that the real one lacks, and can choose the wrong order."], "caution": "The crystal's structure or ground state is in some doubt; see the notes after the results.", "values": {"plasma_frequency_eV": 1.69, "rms_fermi_velocity_1e5_m_per_s": 2.35, "resistivity_times_mean_free_path_1e-16_ohm_m2": 46.2, "lowest_plasma_frequency_eV": 0.53, "highest_plasma_frequency_eV": 2.18, "resistivity_times_mean_free_path_along_best_axis_1e-16_ohm_m2": 30.1, "resistivity_times_mean_free_path_along_worst_axis_1e-16_ohm_m2": 394}, "structure": {"cell": {"a": 6.74, "b": 3.917, "c": 6.954, "beta": 90.73}, "sites": [["Ag", "1a", 0, 0, 0], ["Ti", "1c", 0, 0, 0.5], ["Ti", "1h", 0.5, 0.5, 0.5], ["Te", "2m", 0.3382, 0, 0.2612], ["Te", "2n", 0.1752, 0.5, 0.7381]], "relaxed_in": "r²SCAN+rVV10", "starting_structure": "a calculated one from the Alexandria database"}, "ground_state": {"method": "r²SCAN+rVV10", "program": "dft", "energy_above_hull_meV_per_atom": 63, "magnetic_order": "antiferromagnetic", "kind_of_order_is_decided_in_this_method": false}, "notes_on_the_results": {"notes": ["The plasma frequency is 2.18 eV along a, 1.88 along b and 0.53 along c, with a root mean square of 1.69. On their own k-mesh, these sums have 0.52 states per eV and atom at the Fermi level.", "The resistivity times λ is 30.1 × 10⁻¹⁶ Ω m² along a, 34.3 along b and 394 along c, with a harmonic mean of 46.2.", "The remaining notes are on the crystal's structure and ground state.", "The magnetic order is undecided, since the lowest states are too close to rank with confidence."]}, "run_times": {"this_property": ["r²SCAN+rVV10 single point with band energies, 5 runs (14 atoms, 240 k-points, spin-polarised): from 78 s (bands at 158 k-points) to 3.4 min (bands at 320 k-points) on 16 vCPUs (Intel Xeon), summing to 11 min.", "BoltzTraP2, band interpolation and Boltzmann transport, 3 runs (14 atoms, 18 bands): from 3 s (64 irreducible k-points) to 3 s (414 irreducible k-points) on 4 vCPUs (AMD EPYC), summing to 9 s.", "Together these used 2.9 vCPU-hours."]}}